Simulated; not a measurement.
{"formula": "C8H16F4O2Te", "space_group": "P-1", "property": "electric field gradients and quadrupole couplings", "method": {"name": "r²SCAN+rVV10", "program": "dft", "known_error": "In our tests on 74 crystals, 83 quadrupole couplings of various elements lay typically 10% from the measured ones, and within 25% four times in five, though small ones can be far off."}, "notes": ["The gradients are for atoms at rest. Vzz is the tensor's principal value of largest size. A coupling is the size of eQVzz/h, for the isotope's tabulated quadrupole moment Q (Stone, IAEA, INDC(NDS)-0833, 2021). A site's number counts its element's sites in the structure's order.", "Spin–orbit coupling is left out, which can move the gradients at and beside Te. In our tests it moved some heavy elements' by next to nothing, and Bi's in Bi₂Se₃ by over half.", "Our tests had no ²H. Where water or a CH₃, NH₃ or NH₄ group turns, a measured coupling is an average, and can be far smaller.", "The remaining notes are on the crystal's structure and ground state.", "In a crystal of molecules, the gap in r²SCAN+rVV10 was typically 35 to 45% narrower than by G₀W₀ in our tests.", "With spin–orbit coupling a gap in r²SCAN+rVV10 is usually too narrow, so it needn't be nearer the real one than the gap without."], "caution": "Some of these results are doubtful; see the notes after them.", "structure": {"cell": {"a": 6.655, "b": 8.971, "c": 10.247, "alpha": 109.12, "beta": 99.54, "gamma": 103.15}, "sites": [["C", "2i", 0.0547, 0.2003, 0.4204], ["C", "2i", 0.0599, 0.3863, 0.6535], ["C", "2i", 0.0926, 0.7533, 0.4808], ["C", "2i", 0.2167, 0.8875, 0.1677], ["C", "2i", 0.237, 0.8124, 0.0161], ["C", "2i", 0.2798, 0.3063, 0.5136], ["C", "2i", 0.4155, 0.8774, 0.2595], ["C", "2i", 0.4176, 0.0892, 0.8199], ["H", "2i", 0.0191, 0.3918, 0.7532], ["H", "2i", 0.0191, 0.227, 0.3241], ["H", "2i", 0.0392, 0.0687, 0.3868], ["H", "2i", 0.0772, 0.507, 0.6444], ["H", "2i", 0.0673, 0.8197, 0.1796], ["H", "2i", 0.1651, 0.8583, 0.4547], ["H", "2i", 0.1547, 0.6793, 0.9662], ["H", "2i", 0.1835, 0.8742, 0.9478], ["H", "2i", 0.221, 1.0161, 0.193], ["H", "2i", 0.2207, 0.7149, 0.5283], ["H", "2i", 0.2916, 0.1465, 0.8068], ["H", "2i", 0.332, 0.4189, 0.4924], ["H", "2i", 0.4014, 0.2431, 0.5042], ["H", "2i", 0.3487, 0.9568, 0.7926], ["H", "2i", 0.3903, 0.7545, 0.2635], ["H", "2i", 0.4632, 0.9692, 0.3688], ["O", "2i", 0.2614, 0.3516, 0.6588], ["O", "2i", 0.4654, 0.8373, 0.0298], ["Te", "2i", 0.4459, 0.3809, 0.14], ["F", "2i", 0.2009, 0.1948, 0.0683], ["F", "2i", 0.2734, 0.4437, 0.9987], ["F", "2i", 0.2935, 0.4824, 0.2664], ["F", "2i", 0.476, 0.7161, 0.7199]], "relaxed_in": "r²SCAN+rVV10", "starting_structure": "a measured one from the Crystallography Open Database"}, "values": {"sites": {"C1": {"Vzz_1e21_V_per_m2": 0.88, "asymmetry": 0.73}, "C2": {"Vzz_1e21_V_per_m2": 4.24, "asymmetry": 0.16}, "C3": {"Vzz_1e21_V_per_m2": 0.92, "asymmetry": 0.93}, "C4": {"Vzz_1e21_V_per_m2": 1.07, "asymmetry": 0.99}, "C5": {"Vzz_1e21_V_per_m2": 4.94, "asymmetry": 0.13}, "C6": {"Vzz_1e21_V_per_m2": 4.36, "asymmetry": 0.16}, "C7": {"Vzz_1e21_V_per_m2": -0.7, "asymmetry": 0.89}, "C8": {"Vzz_1e21_V_per_m2": 4.88, "asymmetry": 0.12}, "H1": {"Vzz_1e21_V_per_m2": 2.74, "asymmetry": 0.04, "isotope": "2H", "quadrupole_coupling_size_MHz": 0.189, "highest_NQR_line_MHz": 0.144}, "H2": {"Vzz_1e21_V_per_m2": 2.78, "asymmetry": 0.01, "isotope": "2H", "quadrupole_coupling_size_MHz": 0.192, "highest_NQR_line_MHz": 0.144}, "H3": {"Vzz_1e21_V_per_m2": 2.81, "asymmetry": 0.02, "isotope": "2H", "quadrupole_coupling_size_MHz": 0.194, "highest_NQR_line_MHz": 0.146}, "H4": {"Vzz_1e21_V_per_m2": 2.61, "asymmetry": 0.06, "isotope": "2H", "quadrupole_coupling_size_MHz": 0.18, "highest_NQR_line_MHz": 0.138}, "H5": {"Vzz_1e21_V_per_m2": 2.82, "asymmetry": 0.0, "isotope": "2H", "quadrupole_coupling_size_MHz": 0.195, "highest_NQR_line_MHz": 0.146}, "H6": {"Vzz_1e21_V_per_m2": 2.8, "asymmetry": 0.02, "isotope": "2H", "quadrupole_coupling_size_MHz": 0.193, "highest_NQR_line_MHz": 0.146}, "H7": {"Vzz_1e21_V_per_m2": 2.64, "asymmetry": 0.08, "isotope": "2H", "quadrupole_coupling_size_MHz": 0.183, "highest_NQR_line_MHz": 0.141}, "H8": {"Vzz_1e21_V_per_m2": 2.76, "asymmetry": 0.06, "isotope": "2H", "quadrupole_coupling_size_MHz": 0.191, "highest_NQR_line_MHz": 0.146}, "H9": {"Vzz_1e21_V_per_m2": 2.75, "asymmetry": 0.02, "isotope": "2H", "quadrupole_coupling_size_MHz": 0.19, "highest_NQR_line_MHz": 0.143}, "H10": {"Vzz_1e21_V_per_m2": 2.74, "asymmetry": 0.01, "isotope": "2H", "quadrupole_coupling_size_MHz": 0.189, "highest_NQR_line_MHz": 0.142}, "H11": {"Vzz_1e21_V_per_m2": 2.7, "asymmetry": 0.09, "isotope": "2H", "quadrupole_coupling_size_MHz": 0.187, "highest_NQR_line_MHz": 0.144}, "H12": {"Vzz_1e21_V_per_m2": 2.64, "asymmetry": 0.06, "isotope": "2H", "quadrupole_coupling_size_MHz": 0.182, "highest_NQR_line_MHz": 0.139}, "H13": {"Vzz_1e21_V_per_m2": 2.79, "asymmetry": 0.06, "isotope": "2H", "quadrupole_coupling_size_MHz": 0.193, "highest_NQR_line_MHz": 0.148}, "H14": {"Vzz_1e21_V_per_m2": 2.68, "asymmetry": 0.07, "isotope": "2H", "quadrupole_coupling_size_MHz": 0.185, "highest_NQR_line_MHz": 0.142}, "H15": {"Vzz_1e21_V_per_m2": 2.73, "asymmetry": 0.01, "isotope": "2H", "quadrupole_coupling_size_MHz": 0.189, "highest_NQR_line_MHz": 0.142}, "H16": {"Vzz_1e21_V_per_m2": 2.82, "asymmetry": 0.01, "isotope": "2H", "quadrupole_coupling_size_MHz": 0.195, "highest_NQR_line_MHz": 0.147}, "O1": {"Vzz_1e21_V_per_m2": -17.2, "asymmetry": 0.86, "Vzz_axis": "at 88° to its shortest bond (to C)", "isotope": "17O", "quadrupole_coupling_size_MHz": 10.7, "highest_NQR_line_MHz": 2.89}, "O2": {"Vzz_1e21_V_per_m2": -18.2, "asymmetry": 0.79, "Vzz_axis": "at 85° to its shortest bond (to C)", "isotope": "17O", "quadrupole_coupling_size_MHz": 11.3, "highest_NQR_line_MHz": 3.09}, "Te": {"Vzz_1e21_V_per_m2": -37.5, "asymmetry": 0.25}, "F1": {"Vzz_1e21_V_per_m2": 17.4, "asymmetry": 0.08}, "F2": {"Vzz_1e21_V_per_m2": 10.8, "asymmetry": 0.18}, "F3": {"Vzz_1e21_V_per_m2": 15.9, "asymmetry": 0.06}, "F4": {"Vzz_1e21_V_per_m2": 12.2, "asymmetry": 0.06}}}, "ground_state": {"method": "r²SCAN+rVV10", "program": "dft", "energy_above_hull_meV_per_atom": 155, "magnetic_order": "none"}, "notes_on_the_results": {"notes": ["By Löwdin's projections, O1's p orbital along the axis of Vzz holds 1.86 electrons, and the two across it 1.43 each on average; O2's p orbital along the axis of Vzz holds 1.88 electrons, and the two across it 1.43 each on average. These counts move charge from anions to cations, so they compare only between sites with like neighbours, and to about 0.03 electron. In our tests such counts followed large changes of a gradient, but not always those of about 10%.", "Where the asymmetry is near 1, Vzz's sign and axis say little.", "The remaining notes are on the crystal's structure and ground state.", "Its volume ends 9% smaller than in the measured structure from which it began. The calculation leaves out thermal and zero-point expansion."]}, "run_times": {"this_property": ["r²SCAN+rVV10 single point with electric field gradients (62 atoms, 80 k-points): 20 s on 16 vCPUs (AMD EPYC).", "r²SCAN+rVV10 single point (62 atoms, 80 k-points): 57 s on 16 vCPUs (AMD EPYC).", "Together these used 21 vCPU-minutes."]}}